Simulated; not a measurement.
{"formula": "NbIrIn", "space_group": "P-62m", "property": "plasma frequency and Fermi velocity", "method": {"name": "r²SCAN", "program": "The DFT code and BoltzTraP2 26.3.1", "known_error": "In our tests on 28 metals, its plasma frequencies missed the measured ones by 13% in the median and were mostly too high, most of all in the magnets Fe and FeSn, at 1.7 and 2.6 times the measured."}, "notes": ["BoltzTraP2 interpolated the bands from 144 irreducible k-points. The sums over the Fermi surface are at 300 K, without spin–orbit coupling. The plasma frequency is Drude's, unscreened. All electrons are taken to have one mean free path λ, which isn't calculated. Correlations that make electrons heavier are left out."], "structure": {"cell": {"a": 7.747, "c": 2.981}, "sites": [["Nb", "3f", 0.3704, 0, 0], ["Ir", "1a", 0, 0, 0], ["Ir", "2d", "1/3", "2/3", 0.5], ["In", "3g", 0.7054, 0, 0.5]], "relaxed_in": "r²SCAN", "starting_structure": "a calculated one from the Open Quantum Materials Database"}, "values": {"plasma_frequency_eV": 3.23, "rms_fermi_velocity_1e5_m_per_s": 4.15, "resistivity_times_mean_free_path_1e-16_ohm_m2": 21.0, "lowest_plasma_frequency_eV": 2.33, "highest_plasma_frequency_eV": 4.52, "resistivity_times_mean_free_path_along_best_axis_1e-16_ohm_m2": 10.4, "resistivity_times_mean_free_path_along_worst_axis_1e-16_ohm_m2": 42.4}, "ground_state": {"method": "r²SCAN", "program": "dft", "energy_above_hull_meV_per_atom": 61, "magnetic_order": "none"}, "notes_on_the_results": {"notes": ["The plasma frequency is 2.33 eV in the ab plane and 4.52 along c, with a root mean square of 3.23. On their own k-mesh, these sums have 0.40 states per eV and atom at the Fermi level.", "The resistivity times λ is 42.4 × 10⁻¹⁶ Ω m² in the ab plane and 10.4 along c, with a harmonic mean of 21.0."]}, "run_times": {"this_property": ["r²SCAN single point with band energies (9 atoms, 325 k-points, bands at 63 k-points): 45 s on 4 vCPUs (Intel Xeon).", "r²SCAN single point with band energies, 2 runs (9 atoms, 325 k-points): 13 s (bands at 320 k-points) and 16 s (bands at 144 k-points) on 16 vCPUs.", "BoltzTraP2, band interpolation and Boltzmann transport, 2 runs (9 atoms, 7 bands): 4 s (144 irreducible k-points) and 5 s (63 irreducible k-points) on 4 vCPUs (AMD EPYC).", "Together these used 11 vCPU-minutes."]}}